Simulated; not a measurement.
{"formula": "Pb4Zr3TiO12", "space_group": "Cm", "property": "spontaneous polarisation and its reversal", "method": {"name": "r²SCAN, by the Berry phase along a path from a relaxed non-polar structure, at 0 K", "program": "The DFT code, with our own scripts for that structure, the path, the branch and the barrier", "known_error": "In our tests on 22 ferroelectric phases, the polarisation at 0 K was typically 28% from the one measured at finite temperature and usually too high, by half or more in all five with barriers under 5 meV per atom. At worst it was 6.6 times the measured one in SrBi₂Ta₂O₉ and 3.5 times in Sn₂P₂S₆, or 1.9 and 2.3 times other published values, which we took up only after seeing those misses. No measurement tests the barrier or the field."}, "notes": ["The polarisation is the change from the reference, a non-polar structure halfway to the reversed crystal, on the one branch that the Berry phase follows over 7 points of a path from there to the crystal, which are interpolated and not relaxed. It is the charge that this route carries, and one that moves other atoms, or turns whole molecules, can give another size or the opposite sign.", "The components add as vectors along the cell's oblique axes, and so aren't projections.", "The reference was relaxed with its symmetry held, and is given with its own axes, origin and order of sites.", "The reference is the top of the path. Another route could be easier.", "The ideal field comes from the path's steepest slope of the energy against the polarisation, with the whole crystal turning over at once. Real crystals switch at far lower fields, by moving the walls between domains, if they don't break down first.", "Where a cation has a lone pair, as Pb, Bi and Sn can, r²SCAN can greatly overstate the polar distortion, as it did in PbTiO₃ and Sn₂P₂S₆.", "The values leave out spin–orbit coupling.", "The remaining notes are on the crystal's structure and ground state.", "In a wide-gap oxide of Ti, V, Nb, Ta, Mo or W, the gap in r²SCAN is typically 0 to 15% below the measured edge of absorption, by our tests.", "With spin–orbit coupling a gap in r²SCAN is usually too narrow, so it needn't be nearer the real one than the gap without."], "caution": "Some of these results are doubtful; see the notes after them.", "structure": {"cell": {"a": 11.717, "b": 11.62, "c": 4.187, "beta": 91.04}, "sites": [["Pb", "2a", 0, 0, 0], ["Pb", "2a", 0.4882, 0, 0.0007], ["Pb", "4b", 0.2388, 0.2431, 0.9941], ["Zr", "2a", 0.7169, 0, 0.5518], ["Zr", "4b", 0.4684, 0.2524, 0.5506], ["Ti", "2a", 0.2217, 0, 0.5313], ["O", "2a", 0.2031, 0, 0.1003], ["O", "2a", 0.697, 0, 0.0725], ["O", "4b", 0.0772, 0.3811, 0.5991], ["O", "4b", 0.085, 0.1171, 0.6028], ["O", "4b", 0.324, 0.1224, 0.5955], ["O", "4b", 0.3277, 0.3656, 0.5997], ["O", "4b", 0.4475, 0.2468, 0.0699]], "relaxed_in": "r²SCAN", "starting_structure": "a calculated one from the Open Quantum Materials Database"}, "values": {"spontaneous_polarisation_μC_per_cm2": 81.0, "switching_barrier_upper_bound_meV_per_atom": 39.2, "polar_well_depth_upper_bound_meV_per_atom": 39.2, "ideal_switching_field_upper_bound_MV_per_cm": 9.3, "its_components_along_the_axes_μC_per_cm2": {"a": 59.6, "c": -53.8}, "quanta_between_branches_μC_per_cm2": {"a": 65.9, "c": 23.5}, "shifts_along_the_polarisation_Å": {"Pb1": 0.7, "Pb2": 0.56, "Pb3": 0.6, "Zr1": 0.25, "Zr2": 0.26, "Ti": 0.35, "O1": -0.01, "O2": 0.01, "O3": -0.01, "O4": -0.02, "O5": 0.02, "O6": -0.03, "O7": 0.02}, "reference_band_gap_eV": 2.56, "reference_energy_above_the_crystal_meV_per_atom": 39.2, "reference_structure": {"space_group": "C2/m", "cell": {"a": 11.676, "b": 11.648, "c": 4.135, "beta": 90.68}, "sites": [["Pb", "4g", 0, 0.2863, 0], ["Pb", "4i", 0.229, 0, 0.0602], ["Zr", "2c", 0, 0, 0.5], ["Zr", "4f", 0.25, 0.25, 0.5], ["Ti", "2d", 0, 0.5, 0.5], ["O", "2a", 0, 0, 0], ["O", "2b", 0, 0.5, 0], ["O", "4e", 0.25, 0.25, 0], ["O", "8j", 0.1149, 0.3766, 0.5108], ["O", "8j", 0.1324, 0.1189, 0.4815]]}}, "ground_state": {"method": "r²SCAN", "program": "dft", "energy_above_hull_meV_per_atom": 34, "magnetic_order": "none"}, "notes_on_the_results": {"notes": ["The shifts of the crystal's sites run from the reference to the crystal, and are measured from the mean of the O atoms. The largest shift in any direction is 0.82 Å, of Pb.", "The path has a gap at every point that was calculated.", "The search went on to far references, which take a large shear, or a shift of over 1.2 Å for some atom or 0.56 Å as a root mean square, but any that DFT was given couldn't be relaxed, or changed too far as it relaxed."]}, "run_times": {"this_property": ["r²SCAN relaxation, 7 runs (20 atoms): from 8 s (36 k-points, 2 steps) to 38 s (32 k-points, 25 steps) on 16 vCPUs (AMD EPYC), summing to 2.8 min.", "r²SCAN single point, 2 runs (20 atoms): 10 s (135 k-points) and 19 s (294 k-points) on 16 vCPUs (AMD EPYC).", "r²SCAN single point with band energies (20 atoms, 40 k-points, bands at 76 k-points): 12 s on 16 vCPUs (AMD EPYC).", "r²SCAN single point with band energies (20 atoms, 40 k-points, bands at 5 k-points): 14 s on 4 vCPUs (AMD EPYC).", "r²SCAN single point with Berry-phase polarisation, 7 runs (20 atoms, 54 k-points): 63 to 90 s each on 4 vCPUs (AMD EPYC), summing to 8.9 min.", "The learned potential PET-OMat, screening of polarisation-switching paths (20 atoms, 2 paths): 27 s on 4 vCPUs (AMD EPYC).", "Together these used 94 vCPU-minutes."]}}